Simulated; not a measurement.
{"formula": "Bi3SbO7", "space_group": "P-1", "property": "Seebeck coefficient against doping and temperature", "of": {"carriers": "electrons"}, "method": {"name": "Boltzmann equation at a constant relaxation time, on HSE06's bands with spin–orbit coupling, as our own script fitted them to its levels and r²SCAN's", "program": "The DFT code and BoltzTraP2 26.3.1", "known_error": "In our only tests with gaps over 1 eV in r²SCAN, on three oxides and TiCoSb, whose gaps reach 2.2 eV, it fell short of all 14 measured coefficients, typically by a third."}, "notes": ["BoltzTraP2 interpolated the bands from 332 k-points that symmetry leaves distinct, and misses further points near the edges by about 1 meV.", "Each mass is that of one parabolic band with as many electrons and the same conductivity or Seebeck coefficient.", "The values without an axis are for grains of all orientations side by side. In so low a symmetry the axes are the conductivity's principal ones, which are found anew at each doping and temperature.", "While one sign of carrier conducts, the coefficient depends on how the relaxation time changes with energy, and not on its length. The second set of values has scattering in proportion to the density of states, which in doped crystals missed measurements by more, nearly always falling short, and sometimes had the wrong sign.", "The highest power factor is sought among the dopings of 10¹⁷ to 10²¹ per cm³ that give the coefficient the carriers' own sign, and leave the Fermi level within 0.5 eV of the gap.", "Doping only moves the Fermi level in the static crystal's bands, which is crude at 10²¹ per cm³. Phonon drag and polarons are left out, and whether the crystal can be so doped or so heated isn't calculated.", "The remaining notes are on the crystal's structure and ground state.", "With spin–orbit coupling a gap in r²SCAN is usually too narrow, so it needn't be nearer the real one than the gap without."], "values": {"net_doping_per_cm3": [1e+18, 1e+19, 1e+20, 1e+21], "seebeck_coefficient_microvolt_per_K": {"300 K": [-548, -351, -168, -46], "600 K": [-640, -442, -249, -85], "900 K": [-690, -492, -296, -114]}, "seebeck_coefficient_with_scattering_by_density_of_states_microvolt_per_K": {"300 K": [-486, -291, -113, -15], "600 K": [-578, -380, -189, -40], "900 K": [-631, -433, -238, -66]}, "seebeck_coefficient_by_axis_microvolt_per_K": {"best conducting": {"300 K": [-556, -360, -177, -49], "600 K": [-649, -451, -257, -86], "900 K": [-693, -495, -298, -111]}, "second": {"300 K": [-542, -345, -161, -46], "600 K": [-634, -436, -244, -85], "900 K": [-687, -489, -293, -116]}, "third": {"300 K": [-540, -343, -157, -32], "600 K": [-626, -428, -234, -85], "900 K": [-684, -486, -291, -124]}}, "conductivity_over_relaxation_time_1e18_per_ohm_m_s": {"300 K": [0.029, 0.29, 2.7, 18], "600 K": [0.023, 0.23, 2.2, 16], "900 K": [0.019, 0.19, 1.8, 14]}, "conductivity_over_relaxation_time_by_axis_1e18_per_ohm_m_s": {"best conducting": {"300 K": [0.039, 0.39, 3.8, 29], "600 K": [0.034, 0.34, 3.3, 26], "900 K": [0.029, 0.28, 2.8, 22]}, "second": {"300 K": [0.033, 0.32, 3.0, 18], "600 K": [0.025, 0.25, 2.4, 17], "900 K": [0.02, 0.2, 1.9, 15]}, "third": {"300 K": [0.015, 0.15, 1.4, 6.7], "600 K": [0.011, 0.11, 1.0, 6.5], "900 K": [0.0086, 0.085, 0.82, 6.1]}}, "fermi_level_above_the_conduction_band_bottom_eV": {"300 K": [-0.1, -0.04, 0.04, 0.19], "600 K": [-0.26, -0.14, -0.02, 0.17], "900 K": [-0.45, -0.27, -0.09, 0.14]}, "conductivity_mass_in_electron_masses": {"300 K": [0.97, 0.97, 1.0, 1.6], "600 K": [1.2, 1.2, 1.3, 1.7], "900 K": [1.5, 1.5, 1.5, 2.0]}, "seebeck_mass_in_electron_masses": {"300 K": [1.5, 1.5, 1.6, 1.5], "600 K": [1.6, 1.6, 1.6, 1.5], "900 K": [1.5, 1.5, 1.5, 1.4]}, "highest_power_factor_over_relaxation_time_1e10_W_per_m_K2_s": {"300 K": 7.8, "600 K": 17, "900 K": 22}, "doping_at_that_power_factor_per_cm3": {"300 K": 1e+20, "600 K": 3e+20, "900 K": 4e+20}, "seebeck_coefficient_at_that_power_factor_microvolt_per_K": {"300 K": -146, "600 K": -166, "900 K": -177}, "gap_of_these_bands_eV": 3.27}, "structure": {"cell": {"a": 6.643, "b": 7.032, "c": 7.62, "alpha": 73.5, "beta": 89.24, "gamma": 75.84}, "sites": [["Bi", "2i", 0.2611, 0.543, 0.3678], ["Bi", "2i", 0.2647, 0.4962, 0.8777], ["Bi", "2i", 0.4883, 0.009, 0.2557], ["Sb", "1a", 0, 0, 0], ["Sb", "1b", 0, 0, 0.5], ["O", "2i", 0.0942, 0.9279, 0.2687], ["O", "2i", 0.1118, 0.7026, 0.6189], ["O", "2i", 0.1141, 0.7017, 0.0355], ["O", "2i", 0.2738, 0.0576, 0.524], ["O", "2i", 0.2741, 0.0499, 0.9424], ["O", "2i", 0.4703, 0.3775, 0.1839], ["O", "2i", 0.4722, 0.3381, 0.6371]], "relaxed_in": "r²SCAN", "starting_structure": "a measured one from the Crystallography Open Database"}, "ground_state": {"method": "r²SCAN", "program": "dft", "energy_above_hull_meV_per_atom": 0, "magnetic_order": "none"}, "notes_on_the_results": {"notes": ["The bands are r²SCAN's, corrected by a fit to HSE06's own levels at 37 k-points. Near the edges the fit misses a point that is left out of it by about 5 meV, on average.", "The bands have a gap of 3.27 eV, against a gap of 2.60 eV in r²SCAN with spin–orbit coupling.", "Within 0.3 eV of their bottom, the conduction bands have minima at a point near k = (0.25, 0.4, −0.04) (2 valleys) and at the zone-boundary point k = (0, 0.5, 0) (one valley, 0.20 eV higher). Here k is in the reciprocal axes of the conventional cell. Valleys with a barrier of under 15 meV between them count as one.", "The remaining notes are on the crystal's structure and ground state.", "Without spin–orbit coupling, a wide gap in r²SCAN of an oxide of Bi is typically within about 10% of the measured edge of absorption."]}, "run_times": {"this_property": ["r²SCAN+SOC single point with band energies, 9 runs (22 atoms, 36 k-points): from 13 s (bands at 7 k-points) to 2.7 min (bands at 63 k-points) on 16 vCPUs, summing to 7.5 min.", "Gaussian-process model of a hybrid's correction to the bands, 3 runs: 3 to 4 s each on 4 vCPUs (AMD EPYC), summing to 10 s.", "HSE06+SOC single point with band energies, 4 runs (22 atoms, 12 k-points, light settings): from 64 s (bands at 6 k-points) to 86 s (bands at 9 k-points) on 32 vCPUs (AMD EPYC), summing to 5.1 min.", "BoltzTraP2, band interpolation and Boltzmann transport (22 atoms, 10 bands, 332 irreducible k-points): 11 s on 4 vCPUs (AMD EPYC).", "BoltzTraP2, band interpolation and search for valleys (22 atoms, 10 bands, 332 irreducible k-points): 7 s on 4 vCPUs (AMD EPYC).", "Together these used 4.7 vCPU-hours."]}}